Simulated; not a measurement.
{"formula": "Sc2TiZnC", "space_group": "P4/mmm", "property": "altermagnetism and spin splitting", "method": {"name": "r²SCAN", "program": "dft", "known_error": "Its classing of a given order agreed with a second analysis for all 137 antiferromagnets in our tests, so it is as sure as the calculated order and structure."}, "caution": "The crystal's structure or ground state is in some doubt; see the notes after the results.", "structure": {"cell": {"a": 4.474, "c": 4.185}, "sites": [["Sc", "2e", 0, 0.5, 0.5], ["Ti", "1a", 0, 0, 0], ["Zn", "1c", 0.5, 0.5, 0], ["C", "1b", 0, 0, 0.5]], "relaxed_in": "r²SCAN", "starting_structure": "a calculated one from the Alexandria database"}, "values": {"is_altermagnet": false, "largest_spin_moment_within_a_sphere_μB": 0.25}, "ground_state": {"method": "r²SCAN", "program": "dft", "energy_above_hull_meV_per_atom": 81, "magnetic_order": "antiferromagnetic"}, "notes_on_the_results": {"notes": ["In the calculated order, spins are parallel out to 4.18 Å, and opposed in all of the Ti–Ti pairs at 4.47 Å and in all at 6.13 Å. The real crystal's pattern can be another.", "It isn't an altermagnet, since a translation takes one spin's atoms to the other's, which makes the two spins' bands the same at every k-point. None of the orders that were searched is one.", "The remaining notes are on the crystal's structure and ground state.", "Only some starts reach its moments, and DFT often gives such a metal moments that the real one lacks, so this one's may not be real."]}}